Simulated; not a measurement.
{"material": "WSSe (S–W–Se from the bottom) on WSSe (Se–W–S from the bottom), parallel, at +4% biaxial strain", "series": ["WSSe (S–W–Se from the bottom) on WSSe (Se–W–S from the bottom), parallel: the biaxial strain changes"], "method": "Plane-wave PAW DFT in VASP, with static nuclei and a dipole correction, for a free-standing stack. It's relaxed in r²SCAN+rVV10 at 380 eV and 12×12 k-points, and again in each of rev-vdW-DF2, optB86b-vdW and LDA, on that method's own lattice. The lattice is the lone layer's, with the stated strain (positive is tensile). HSE06-D3(BJ) gives single points on the r²SCAN+rVV10 structures, at 350 eV and 9×9 k-points. Levels are generalised Kohn–Sham ones, on the mesh and the lines of symmetry, or for HSE06 on its mesh and at the main method's edges and valleys. Spin–orbit coupling is left out unless it's named, and starts with spin were tried in r²SCAN+rVV10. Each layer's type of structure is assumed, and it may never have been made in that form. The whole upper layer is shifted along the cell's long diagonal, and at each shift only its mean place in the plane is held. Each stacking keeps its symmetry, which in the hollows is threefold. Barriers and stresses are read from a Fourier series through those energies and slopes. Real bilayers switch by moving their walls, so the barrier gives no coercive field. The FFT grids are set by hand, so that compared runs share them, and VASP warns wherever one is under its accurate size.", "definitions": "In the eclipsed stacking the facing anions lie over each other, and the hollow ones are a third and two thirds of the cell's long diagonal from it. A stacking's letters are its planes' sites from the bottom, with capitals for the anions and a space between layers. Two layers are parallel if the sites run the same way from the first plane of each to its second. The binding energy is against the layers alone on the same lattice, per area of one interface, and a spacing is between the facing planes of atoms. The potential's step is the electrostatic potential in the vacuum above less that below, and so is positive where the dipole points up. An electron's vacuum level is that much higher below than above. The polarisation is the dipole per area, which is ε₀ times the step. The moved electrons are those that cross the middle of a gap as the layers are put together.", "known_errors": ["Against measurements, r²SCAN+rVV10's mean absolute error, as a share of their mean, is 16% for the steps of BN's and four dichalcogenides' parallel stacks of 2 to 6 layers (chiefly Wang et al., arXiv:2108.07659, and Cao et al., arXiv:2407.20303; 14 values, mostly too low; 18% in changes between like cases, with 13 of 16 the right way; mark met); 2.8% for a BN bilayer's steps up to 1.7 GPa (arXiv:2609.30491; 5 values, mostly too high; 13% in changes between like cases, with 10 of 10 the right way; mark met); 6% for the splittings at K between the layers of WSe₂ (2 values; 36% in changes between like cases, with 1 of 1 the right way; mark met); 7% for bilayers' shear modes (10 values, mostly too low; 29% in changes between like cases, with 4 of 4 the right way; mark met); 6% for their breathing modes (7 values, mostly too low; 48% in changes between like cases, with 5 of 5 the right way; mark met); 51% for a shear wall's width in WS₂ (Weston et al., arXiv:1911.12664, who don't define it; 1 value, too high; mark missed); 0.3% for hexagonal layers' lattice constants, against their bulk crystals' (11 values, mostly too high; 2.2% in changes between like cases, with 53 of 53 the right way; mark met); 1.6% for the distances between layers' middles, against their bulk crystals' (13 values, mostly too high; 3.4% in changes between like cases, with 67 of 67 the right way; mark met). The marks are our own, and were set beforehand.", "Barriers and binding energies weren't checked against measurements. In an early sample of these bilayers, the bridge's energy differs from the RPA's by 6% (40 cases, and 30% at worst) in r²SCAN+rVV10, and by 77% (40 cases, mostly above, and 124% at worst) in HSE06-D3(BJ). Neither the RPA nor HSE06-D3(BJ) has its own spacings, on which that energy depends steeply.", "The LDA has no long-range dispersion. Its binding energies in an early sample of bilayers differ from r²SCAN+rVV10's by 34% (144 cases, mostly below, and 50% at worst).", "In an early sample, Quantum ESPRESSO differs from VASP by 7% (47 cases, mostly below, and at worst −9.9 against +1.9 mV) in the step, and 11% (56 cases, mostly below, and 18% at worst) in the bridge's energy. Each such percentage is the sum of the differences' sizes over the sum of the values'. A later case can differ by more than the sample's worst.", "A Janus layer's own step differs between the codes through Quantum ESPRESSO's potentials, which were made for PBE. In one MoSSe layer its step is 11% under VASP's with PseudoDojo's and 5% over with SG15's, while harder potentials move VASP's by under 2%.", "Band edges and gaps weren't checked against measurements. These methods' gaps, HSE06's included, are usually under a free layer's quasiparticle gap."], "layers_from_the_bottom": [{"layer": "WSSe (Se–W–S from the bottom)", "structure": "trigonal prismatic (H)", "r²SCAN+rVV10": {"own_lattice_constant_A": 3.237, "strain_percent": 4.0, "size_of_its_own_step_V": 0.675}}, {"layer": "WSSe (S–W–Se from the bottom)", "structure": "trigonal prismatic (H)", "r²SCAN+rVV10": {"own_lattice_constant_A": 3.237, "strain_percent": 4.0, "size_of_its_own_step_V": 0.675}}], "symmetry": "The two hollow stackings are each other's mirror images, with the same energy and opposite dipoles. So only the first is listed, and the bridge and the eclipsed stacking have no vertical dipole.", "lattice_constant_A": {"r²SCAN+rVV10": 3.366, "rev-vdW-DF2": 3.363, "optB86b-vdW": 3.361, "LDA": 3.319}, "binding_energy_in_the_lower_hollow_meV_per_A2": {"r²SCAN+rVV10": 20.68, "LDA": 13.07}, "stackings": {"first hollow": {"sites": "AbA BcB", "spacing_A": {"r²SCAN+rVV10": 3.041, "rev-vdW-DF2": 2.957, "optB86b-vdW": 2.977, "LDA": 2.836}, "potential's_step_mV": {"r²SCAN+rVV10": -74.4, "rev-vdW-DF2": -83.9, "optB86b-vdW": -79.3, "LDA": -109.0, "HSE06-D3(BJ)": -67.2}, "upward_force_left_on_the_upper_layer_eV_per_A_per_cell": {"HSE06-D3(BJ)": -0.132}, "electrons_moved_up_1e12_per_cm2": {"r²SCAN+rVV10": [2.42]}, "rise_of_the_mean_potential_at_the_atoms_between_the_layers_mV": {"r²SCAN+rVV10": -74.3, "rev-vdW-DF2": -84.1, "rev-vdW-DF2 with spin–orbit coupling": -83.5, "optB86b-vdW": -79.2, "LDA": -109.4, "HSE06": -67.5}, "shear_mode_of_rigid_layers_per_cm": {"r²SCAN+rVV10": 16.3, "rev-vdW-DF2": 17.1, "optB86b-vdW": 16.6, "LDA": 18.8}, "breathing_mode_of_rigid_layers_per_cm": {"r²SCAN+rVV10": 28.0, "rev-vdW-DF2": 29.0, "optB86b-vdW": 28.3, "LDA": 30.0}, "gap_eV": {"r²SCAN+rVV10": 0.423, "optB86b-vdW": 0.418, "LDA": 0.307, "HSE06": 0.759}, "valence_and_conduction_edges_against_the_vacuum_above_eV": {"r²SCAN+rVV10": [-4.641, -4.218], "optB86b-vdW": [-4.612, -4.194], "LDA": [-4.57, -4.263], "HSE06": [-4.817, -4.058]}, "their_places": {"r²SCAN+rVV10": ["Γ, with 46% and 54% on the layers from the bottom", "K, with 100% and 0% on the layers from the bottom"], "rev-vdW-DF2 with spin–orbit coupling": ["Γ, with 45% and 55% on the layers from the bottom", "K, with 98% and 2% on the layers from the bottom"], "HSE06": ["Γ, with 46% and 54% on the layers from the bottom", "K, with 100% and 0% on the layers from the bottom"]}, "splitting_of_the_top_two_filled_levels_at_K_meV": {"r²SCAN+rVV10": 79.0, "rev-vdW-DF2": 90.0, "rev-vdW-DF2 with spin–orbit coupling": 89.0, "optB86b-vdW": 84.0, "LDA": 119.0, "HSE06": 72.0}}, "bridge": {"sites": "midway between the hollows", "energy_over_the_first_hollow_meV_per_cell": {"r²SCAN+rVV10": 17.41, "LDA": 21.44, "HSE06-D3(BJ)": 29.19}, "spacing_A": {"r²SCAN+rVV10": 3.154, "LDA": 2.973}, "upward_force_left_on_the_upper_layer_eV_per_A_per_cell": {"HSE06-D3(BJ)": -0.123}}, "eclipsed": {"sites": "AbA AbA", "energy_over_the_first_hollow_meV_per_cell": {"r²SCAN+rVV10": 81.43, "optB86b-vdW": 83.22, "LDA": 81.31, "HSE06-D3(BJ)": 142.25}, "spacing_A": {"r²SCAN+rVV10": 3.714, "rev-vdW-DF2": 3.628, "optB86b-vdW": 3.633, "LDA": 3.643}, "upward_force_left_on_the_upper_layer_eV_per_A_per_cell": {"HSE06-D3(BJ)": -0.101}}}, "sliding_between_the_hollows": {"change_in_the_step_from_the_first_to_the_second_mV": {"r²SCAN+rVV10": 148.8, "rev-vdW-DF2": 167.8, "optB86b-vdW": 158.6, "LDA": 218.0, "HSE06-D3(BJ)": 134.3}, "half_the_change_in_polarisation_pC_per_m": {"r²SCAN+rVV10": 0.659, "rev-vdW-DF2": 0.743, "optB86b-vdW": 0.702, "LDA": 0.965, "HSE06-D3(BJ)": 0.595}, "methods_agree_on_that_change's_sign": "yes", "barrier_from_the_lower_hollow_meV_per_cell": {"r²SCAN+rVV10": 17.41, "LDA": 21.44}, "barrier_from_the_lower_hollow_meV_per_A2": {"r²SCAN+rVV10": 1.774, "LDA": 2.248}, "largest_shear_stress_out_of_the_lower_hollow_MPa": {"r²SCAN+rVV10": 462.0, "optB86b-vdW": 485.0, "LDA": 601.0}}, "lone_wall_between_opposite_domains": {"model": "These are worked out from each method's sliding curve and the layer's stiffness, by the continuum Frenkel–Kontorova model of two flat sheets that share the strain, and not from a cell with a wall in it. A shear wall runs along the slip, and a tensile one across it. The width is the slip over its steepest gradient.", "layer's_C11_and_C12_N_per_m": {"r²SCAN+rVV10": [109.2, 23.8], "rev-vdW-DF2": [101.8, 20.6], "optB86b-vdW": [102.6, 20.8], "LDA": [108.0, 21.8]}, "shear_wall's_energy_eV_per_nm": {"r²SCAN+rVV10": 0.893, "rev-vdW-DF2": 0.912, "optB86b-vdW": 0.895, "LDA": 1.004}, "shear_wall's_width_nm": {"r²SCAN+rVV10": 3.77, "rev-vdW-DF2": 3.51, "optB86b-vdW": 3.59, "LDA": 3.31}, "tensile_wall's_energy_eV_per_nm": {"r²SCAN+rVV10": 1.427, "rev-vdW-DF2": 1.443, "optB86b-vdW": 1.417, "LDA": 1.589}, "tensile_wall's_width_nm": {"r²SCAN+rVV10": 6.02, "rev-vdW-DF2": 5.55, "optB86b-vdW": 5.69, "LDA": 5.25}}, "r²SCAN+rVV10_along_the_long_diagonal": {"shift_from_the_eclipsed_stacking_A": [0.0, 0.972, 1.943, 2.429, 2.915], "energy_meV_per_cell": [81.43, 52.55, 0.0, 9.95, 17.41], "spacing_A": [3.714, 3.436, 3.041, 3.106, 3.154], "potential's_step_mV": [0.0, -11.7, -74.4, -47.9, 0.0]}, "r²SCAN+rVV10_structure_in_the_first_hollow": {"cell_A": [[2.9152, -1.6831, 0.0], [2.9152, 1.6831, 0.0], [0.0, 0.0, 24.0]], "fractional_positions": {"Se": "0.0000 0.0000 0.3056; 0.3333 0.3333 0.6944", "W": "0.3333 0.3333 0.3746; 0.6667 0.6667 0.6254", "S": "0.0000 0.0000 0.4366; 0.3333 0.3333 0.5634"}}, "run_times": ["r²SCAN+rVV10 relaxation in VASP, 8 runs (3 to 6 atoms): 95 to 211 s each on 8 vCPUs (AMD EPYC, Intel Xeon).", "r²SCAN+rVV10 relaxation in VASP, 4 runs (6 atoms): 181 to 375 s each on 16 vCPUs (AMD EPYC, Intel Xeon).", "r²SCAN+rVV10 single point and bands in VASP (6 atoms): 89 s on 16 vCPUs (AMD EPYC).", "r²SCAN+rVV10 single points in VASP (6 atoms): 402 s on 8 vCPUs (AMD EPYC).", "rev-vdW-DF2 relaxation in VASP, 10 runs (3 to 6 atoms): 35 to 239 s each on 8 vCPUs (AMD EPYC, Intel Xeon).", "rev-vdW-DF2 single point and bands in VASP (6 atoms): 150 s on 8 vCPUs (AMD EPYC).", "rev-vdW-DF2 single point and bands with spin–orbit coupling in VASP (6 atoms): 392 s on 16 vCPUs (AMD EPYC).", "rev-vdW-DF2 single points in VASP (6 atoms): 209 s on 8 vCPUs (AMD EPYC).", "optB86b-vdW relaxation in VASP, 10 runs (3 to 6 atoms): 40 to 258 s each on 8 vCPUs (AMD EPYC, Intel Xeon).", "optB86b-vdW single point and bands in VASP (6 atoms): 91 s on 8 vCPUs (AMD EPYC).", "optB86b-vdW single points in VASP (6 atoms): 203 s on 8 vCPUs (AMD EPYC).", "LDA relaxation in VASP, 10 runs (3 to 6 atoms): 14 to 280 s each on 8 vCPUs (AMD EPYC, Intel Xeon).", "LDA single point and bands in VASP (6 atoms): 116 s on 8 vCPUs (AMD EPYC).", "LDA single points in VASP (6 atoms): 138 s on 8 vCPUs (Intel Xeon).", "HSE06-D3(BJ) single point in VASP, 3 runs (6 atoms): 392 to 1,064 s each on 32 vCPUs (AMD EPYC, Intel Xeon).", "r²SCAN+rVV10 single points with spin in VASP (6 atoms): 384 s on 8 vCPUs (AMD EPYC).", "r²SCAN+rVV10 single points of the layers, together and alone, in VASP (6 atoms): 169 s on 8 vCPUs (AMD EPYC)."]}